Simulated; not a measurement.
{"formula": "DyAs", "space_group": "Fm-3m", "property": "relaxed structure and ground state", "method": {"name": "PBEsol", "program": "our DFT code", "in_general": "The crystal is relaxed with density functional theory in our DFT code, a plane-wave PAW code, using PBEsol, a GGA functional, with spin. DFT starts from a learned potential's guess (PET-MAD or PET-OMat) where that lies near the starting structure, and from the starting structure too where the guess goes far. A few collinear magnetic orders are tried wherever a moment survives, and the relaxation keeps the starting symmetry unless such an order lowers it. All this is at 0 K, for perfectly ordered crystals, without zero-point energy, spin–orbit coupling, a Hubbard U or long-range dispersion forces.", "caveats": ["Holding 4f in the core can leave false steps in formation energy against La and Lu, which keep it in the valence. We haven't measured them in PBEsol. A frozen 4f shell overstates the lanthanides' contraction. In our r²SCAN tests against measured cells, insulators' volumes were typically 2% too large with Pr or Nd and 1 to 2% too small with Dy to Tm, against 0.5% too large with Y, La or Lu.", "Our PAW files hold the 4f electrons of Dy in the core, as those of a trivalent ion, so its 4f moments and levels are left out unless a method treats that shell by name."]}, "notes": ["Dy is calculated as trivalent, with its 4f electrons held in the core, so their moment and levels are left out. Its PAW file is pslibrary's, regenerated by Quantum ESPRESSO 7.5's atomic code with an added f projector that was set by agreement with VASP.", "Holding 4f in the core can leave false steps in formation energy against La and Lu, which keep it in the valence. We haven't measured them in PBEsol. A frozen 4f shell overstates the lanthanides' contraction. In our r²SCAN tests against measured cells, insulators' volumes were typically 2% too large with Pr or Nd and 1 to 2% too small with Dy to Tm, against 0.5% too large with Y, La or Lu."], "values": {"volume_Å3_per_atom": 23.54, "density_g_per_cm3": 8.37, "formation_energy_eV_per_atom": -1.567, "band_gap_eV": 0.0, "magnetic_order_without_4f_moments": "none"}, "structure": {"cell": {"a": 5.732}, "sites": [["Dy", "4a", 0, 0, 0], ["As", "4b", 0.5, 0.5, 0.5]], "relaxed_in": "PBEsol", "starting_structure": "a measured one from the Crystallography Open Database", "before_relaxation": {"space_group": "Fm-3m", "cell": {"a": 5.78}, "sites": [["Dy", "4a", 0, 0, 0], ["As", "4b", 0.5, 0.5, 0.5]]}}, "measured": ["Measured at an unlisted temperature: a = 5.780 Å (Wyckoff, Crystal Structures, volume 1, 1963; COD 9008623). The relaxed volume is 2.5% smaller."], "notes_on_the_results": {"notes": ["Relaxed DyAs: space group Fm-3m, 2 atoms in the primitive cell, 23.54 Å³ per atom, 8.37 g/cm³", "Neighbours: Dy has 6 As at 2.87 Å [DyAs₆ octahedron]. As has 6 Dy at 2.87 Å.", "Formation energy: −1.567 eV per atom, from hcp Dy (space group P6_3/mmc) and grey As (space group R-3m).", "Magnetism: no moments. No lower state came from starting with parallel spins. Dy's 4f moment is left out, since its 4f electrons are held in the core.", "Band gap (PBEsol): none, so it is a metal. Its electrons could fill whole bands, but these overlap the next by at least 1.21 eV. The density of states at the Fermi level, averaged over about 0.1 eV, is 0.12 per eV per atom."]}, "run_times": {"this_calculation": ["Our DFT code, PBEsol single point, 4 runs (2 atoms): from 2 s (11×11×11 k-mesh, light settings) to 4 s (11×11×11 k-mesh, spin-polarised, light settings) on 4 vCPUs (Intel Xeon), summing to 11 s.", "Our DFT code, PBEsol relaxation, 2 runs (2 atoms): 9 s (12×12×12 k-mesh, 5 steps) and 15 s (16×16×16 k-mesh, 4 steps) on 4 vCPUs (Intel Xeon).", "Our DFT code, PBEsol single point with band energies (2 atoms, 1,024 k-points, bands at 145 k-points): 3 s on 4 vCPUs (Intel Xeon).", "Together these used 2.5 vCPU-minutes."]}}